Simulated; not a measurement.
{"formula": "Na2Cu(OH)4", "space_group": "Pna2_1", "property": "magnetic ground state among collinear orders", "method": {"name": "r²SCAN+U (U = 3 eV on Cu)", "program": "dft", "known_error": "It can choose the wrong order, or give one to a crystal that really has none, and on three antiferromagnets of divalent Cu in our tests, r²SCAN with a U made the strongest coupling 1.3 to 1.9 times the measured one. Its competing phases and elements may have used one too. Put on one zero, their energies agreed within 0.13 meV per atom in nine of ten, but about one magnetic run in fifty ended in another state."}, "notes": ["The moments are spins alone, and a site's is that within a sphere whose radius is about 0.4 of its atom's shortest bond.", "A label such as O1 counts that element's sites, in the structure's order.", "In our tests on ten oxides and oxychlorides of divalent Cu, the gap in r²SCAN with a U missed measured ones by 0.4 eV on average, and was from 1.0 too narrow to 0.4 too wide."], "caution": "Some of these results are doubtful; see the notes after them.", "structure": {"cell": {"a": 6.665, "b": 6.634, "c": 8.945}, "sites": [["Na", "4a", -0.002, 0.2102, 0], ["Na", "4a", 0.2434, 0.4946, 0.2499], ["Cu", "4a", 0.2328, 0.4932, 0.7499], ["O", "4a", 0.0321, 0.2803, 0.754], ["O", "4a", 0.0524, 0.1934, 0.2491], ["O", "4a", 0.2076, 0.5152, 0.9715], ["O", "4a", 0.2376, 0.4827, 0.5278], ["H", "4a", 0.0017, 0.2416, 0.6527], ["H", "4a", 0.0123, 0.2075, 0.3519], ["H", "4a", 0.0971, 0.4567, 0.506], ["H", "4a", 0.2685, 0.1574, 0.4896]], "relaxed_in": "r²SCAN+U (U = 3 eV on Cu)", "starting_structure": "a measured one from the Crystallography Open Database"}, "values": {"magnetic_order": "ferromagnetic", "kind_of_order_is_decided_in_this_method": false, "net_moment_μB_per_formula_unit": 1.0, "magnetisation_T": 0.12, "site_moments_μB": {"Cu": 0.7, "O1": 0.03, "O2": 0.03, "O3": 0.03, "O4": 0.03}, "list_of_orders": [{"order": "parallel spins", "energy_meV_per_magnetic_atom": 0}, {"order": "spins opposed in none of the Cu–Cu pairs at 4.64 Å, none at 4.77 Å and half at 5.44 Å", "energy_meV_per_magnetic_atom": 0.1}, {"order": "spins opposed in none of the Cu–Cu pairs at 4.64 Å, none at 4.77 Å and all at 5.44 Å", "energy_meV_per_magnetic_atom": 0.2}, {"order": "spins opposed in none of the Cu–Cu pairs at 4.64 Å, all at 4.77 Å and half at 5.44 Å", "energy_meV_per_magnetic_atom": 2.6}, {"order": "spins opposed in all of the Cu–Cu pairs at 4.64 Å, none at 4.77 Å and half at 5.44 Å", "energy_meV_per_magnetic_atom": 2.8}]}, "ground_state": {"method": "r²SCAN+U", "program": "dft", "energy_above_hull_meV_per_atom": 0}, "notes_on_the_results": {"notes": ["By their coarse meshes of k-points, the list's energies can be several meV off.", "The magnetic order is undecided, since the lowest states are too close to rank with confidence. One of them has opposed spins and no net moment, and the values are for another.", "This is the lowest state found from 15 collinear starts. The list's distances and energies, per Cu, are from rougher runs with fewer k-points, on the structure relaxed from parallel spins. With the full k-points, and relaxed only where that promised a gain, the best other state of short period lies 0.2 meV per Cu higher. An order that turns over less often, as with two layers up and two down, lies closer to parallel spins, at +0.1 meV per Cu with the full k-points, but isn't counted as the best other state. The gap depends on the order: in r²SCAN+U and on the same k-points, another state, with opposed spins and no net moment, has a gap that is 0.05 eV wider. In the rougher runs, an opposed order at +2.8 meV per Cu has a gap in r²SCAN+U that is 0.14 eV wider than parallel spins'. The list leaves out further states, from +2.6 up.", "The electrons with a U may settle in several states, and this is the lowest that a search found in this cell."]}}